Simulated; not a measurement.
{"formula": "PbCdOCl2", "space_group": "P2_1/c", "property": "electronic permittivity and Born charges", "method": {"name": "HSE06 perturbation theory, with the ions held, on the structure from r²SCAN", "program": "dft", "known_error": "In our tests of HSE06 on 19 crystals without moments, the electronic permittivity was typically 2% from the measured one, and at worst 35% too low."}, "notes": ["Those differ slightly, which adds to the error of any difference between the runs, and can by itself fail a check.", "The indices and the reflectance, at normal incidence, hold well below the gap and above the vibrations, and the polarisability is by Clausius and Mossotti's relation. A single permittivity is a mean over directions, and the single index and the reflectance follow from the mean electronic permittivity. The principal indices are listed lowest first, and the birefringence is their spread.", "Tensors have x along a and y in the plane of a and b, and a Born tensor is that of the atom at its site's listed position, with a row for each direction of the field. An element's sites are numbered in the structure's order.", "The structure's stability wasn't tested in HSE06.", "The values leave out spin–orbit coupling.", "The remaining notes are on the crystal's structure and ground state.", "The gap in r²SCAN is typically 20 to 30% too narrow, by our tests.", "With spin–orbit coupling a gap in r²SCAN is usually too narrow, so it needn't be nearer the real one than the gap without."], "caution": "Some of these results are doubtful; see the notes after them.", "values": {"electronic_permittivity": 3.88, "refractive_index": 1.97, "principal_refractive_indices": [1.961, 1.965, 1.986], "birefringence": 0.026, "reflectance_below_the_gap": 0.107, "electronic_polarisability_Å3_per_formula_unit": 13.4, "electronic_permittivity_tensor": [[3.91, 0, -0.04], [0, 3.84, 0], [-0.04, 0, 3.9]], "born_charges_e": [{"site": "Pb", "mean": 2.94, "tensor": [[2.75, -0.03, -0.01], [0.08, 2.81, -0.03], [-0.09, -0.02, 3.25]]}, {"site": "Cd", "mean": 2.41, "tensor": [[2.49, 0.33, -0.07], [0.09, 2.37, 0.16], [-0.01, 0.12, 2.37]]}, {"site": "O", "mean": -2.41, "tensor": [[-1.98, 0.02, 0], [-0.07, -2.15, -0.47], [0.09, -0.91, -3.1]]}, {"site": "Cl1", "mean": -1.48, "tensor": [[-1.91, 0.55, 0.13], [0.56, -1.35, 0.01], [0.1, 0.05, -1.19]]}, {"site": "Cl2", "mean": -1.45, "tensor": [[-1.36, -0.09, -0.06], [-0.17, -1.67, -0.18], [-0.09, -0.12, -1.34]]}]}, "structure": {"cell": {"a": 6.37, "b": 12.135, "c": 5.972, "beta": 95.63}, "sites": [["Pb", "4e", 0.1719, 0.1444, 0.3228], ["Cd", "4e", 0.4676, 0.6514, 0.6263], ["O", "4e", 0.3518, 0.2456, 0.5933], ["Cl", "4e", 0.0892, 0.6565, 0.7091], ["Cl", "4e", 0.3792, 0.5389, 0.2353]], "relaxed_in": "r²SCAN", "starting_structure": "a calculated one from the Open Quantum Materials Database"}, "ground_state": {"method": "r²SCAN", "program": "dft", "energy_above_hull_meV_per_atom": 1, "magnetic_order": "none"}, "notes_on_the_results": {"notes": ["The field's k-mesh was a little too coarse. So HSE06's response is corrected by two thirds of the change that r²SCAN shows from that mesh to a converged one, since HSE06's electronic permittivity changed by about that share in our tests. Uncorrected, the mean electronic permittivity is 3.82."]}, "run_times": {"this_property": ["HSE06 single point (20 atoms, 6 k-points): 16 s on 16 vCPUs (AMD EPYC).", "HSE06 DFPT permittivity and Born charges with their ground state (20 atoms, 6 k-points): 14 min on 16 vCPUs (AMD EPYC).", "r²SCAN DFPT permittivity and Born charges with their ground state (20 atoms, 6 k-points): 56 s on 16 vCPUs (AMD EPYC).", "r²SCAN DFPT permittivity and Born charges with their ground state (20 atoms, 24 k-points, further k-points of its own for the field's response): 3.3 min on 4 vCPUs (Intel Xeon).", "Together these used 4.2 vCPU-hours."]}}